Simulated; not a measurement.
{"formula": "MgTiIr2", "space_group": "Fm-3m", "property": "effective masses", "method": {"name": "r²SCAN without spin–orbit coupling or phonons, as the bare bands' conductivity masses, averaged over each edge's carriers at 300 K", "program": "The DFT code and BoltzTraP2 26.3.1"}, "notes": ["The distance to the next band is the least at one k-point, among the states within 0.1 eV of the edge.", "Spin–orbit coupling on its heavy atoms can change the masses markedly.", "Spin–orbit coupling splits a degenerate valence top, and in our tests on nine cubic crystals made the holes' density-of-states mass 1.8 times lighter.", "The remaining notes are on the crystal's structure and ground state.", "In an intermetallic compound, boride, carbide or silicide of a transition metal, the gap in r²SCAN can be too wide as well as too narrow.", "With spin–orbit coupling a gap in r²SCAN is usually too narrow, so it needn't be nearer the real one than the gap without."], "caution": "Some of these results are doubtful; see the notes after them.", "structure": {"cell": {"a": 6.153}, "sites": [["Mg", "4a", 0, 0, 0], ["Ti", "4b", 0.5, 0.5, 0.5], ["Ir", "8c", 0.25, 0.25, 0.25]], "relaxed_in": "r²SCAN", "starting_structure": "a calculated one from the Open Quantum Materials Database"}, "values": {"electron_mass_mₑ": 0.14, "electron_density_of_states_mass_mₑ": 1.0, "effective_density_of_conduction_states_at_300_K_per_cm3": 2.7e+19, "conduction_bottom_at": "X", "distance_to_the_next_conduction_band_eV": 0.0, "hole_mass_mₑ": 0.19, "hole_density_of_states_mass_mₑ": 0.84, "effective_density_of_valence_states_at_300_K_per_cm3": 1.9e+19, "valence_top_at": "Γ", "distance_to_the_next_valence_band_eV": 0.0}, "ground_state": {"method": "r²SCAN", "program": "dft", "energy_above_hull_meV_per_atom": 0, "magnetic_order": "none"}, "notes_on_the_results": {"notes": ["Three bands meet at the valence top.", "Spin–orbit coupling may invert these bands, which would make these masses false."], "on_the_method": {"known_error": "Spin–orbit coupling takes much of this crystal's gap, so these masses can be far off, which our tests don't cover."}}, "run_times": {"this_property": ["r²SCAN single point with band energies, 7 runs (4 atoms, 7×7×7 k-mesh): from 4 s (bands at 45 k-points) to 9 s (bands at 320 k-points) on 4 vCPUs (AMD EPYC), summing to 48 s.", "BoltzTraP2, band interpolation and Boltzmann transport (4 atoms, 5 bands, 644 irreducible k-points): 41 s on 4 vCPUs (AMD EPYC).", "Together these used 5.9 vCPU-minutes."]}}